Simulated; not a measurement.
{"formula": "K2MgSn2S6", "space_group": "C2/m", "property": "lattice thermal conductivity", "of": {"temperature_K": 600}, "method": {"name": "the phonons' Boltzmann equation with three-phonon, four-phonon and isotope scattering, and wave-like tunnelling between branches, on forces from r²SCAN+rVV10", "program": "The DFT code, phono3py 4.13 and FourPhonon 1.3, with our own scripts for the force constants", "known_error": "In our test of r²SCAN near 300 K on 7 crystals with such strongly damped phonons, it was typically a factor of 1.4 from the measured value, and mostly too low."}, "notes": ["The crystal is taken as perfectly ordered, and any mixing of its elements on one kind of site, as in a solid solution, would usually lower the conductivity, and greatly if their masses differ widely.", "The conductivity is a mean over directions, for the perfect lattice as it is at 0 K, whether or not that survives to this temperature.", "The force constants were fitted to the forces in 128 randomly displaced supercells, with Born charges found by perturbation theory with r²SCAN.", "The strongest bonds set the cubic forces' share, which says little of a loosely held atom.", "The carriers' medians are weighted by the heat that each mode carries, and that of the free path needn't be the product of the other two. These medians follow whichever modes still carry the heat, so more scattering can raise them.", "The carriers' speed along a direction is only its part that way, and the figures that name no direction are of the mean.", "Branches are counted from the lowest at each wavevector.", "The phonons' mesh has 810 wavevectors, and a listed mode's share of the heat is that of all its equivalent wavevectors together. The modes nearest Γ also stand for the longer waves that the mesh misses, so their shares, and those of the lowest frequencies, depend on the mesh.", "Tunnelling between branches is in the conductivity, and is left out of the shares of the heat and of the medians.", "An element's sites are numbered in the order in which the structure lists them.", "Wavevectors q are in the reciprocal axes of the conventional cell.", "The values leave out spin–orbit coupling.", "The remaining notes are on the crystal's structure and ground state.", "The gap in r²SCAN+rVV10 is typically 20 to 30% too narrow, by our tests."], "caution": "Some of these results are doubtful; see the notes after them.", "structure": {"cell": {"a": 6.476, "b": 11.207, "c": 7.758, "beta": 105.77}, "sites": [["K", "4g", 0, 0.163, 0], ["Mg", "2c", 0, 0, 0.5], ["Sn", "4h", 0, 0.3325, 0.5], ["S", "4i", 0.2797, 0, 0.3099], ["S", "8j", 0.2316, 0.1699, 0.6915]], "relaxed_in": "r²SCAN+rVV10", "starting_structure": "a guess, made by putting other elements into another crystal's structure, and relaxing or resizing it with learned potentials"}, "values": {"conductivity_W_per_m_K": 1.2, "conductivity_by_axis_W_per_m_K": {"a": 1.5, "b": 1.4, "c": 0.76}, "principal_conductivities_W_per_m_K": [0.69, 1.4, 1.5], "isotopically_pure_conductivity_W_per_m_K": 1.2, "conductivity_in_100_nm_grains_W_per_m_K": 1.0, "conductivity_by_axis_within_one_100_nm_grain_W_per_m_K": {"a": 1.3, "b": 1.2, "c": 0.66}, "frequency_below_which_heat_is_carried_in_100_nm_grains_cm-1": {"50%": 55, "90%": 197}, "percent_of_heat_by_the_lowest_three_branches_in_100_nm_grains": 72, "lattice_thermal_diffusivity_mm2_per_s": 0.72, "isochoric_heat_capacity_MJ_per_m3_K": 1.65, "heat_carriers": {"median_free_path_nm": 9.5, "median_speed_km_per_s": 2.7, "median_lifetime_ps": 3.3, "percent_of_heat_capacity_that_carries_half_the_heat": 0.9}, "heat_carriers_along_the_best_direction": {"median_speed_km_per_s": 2.2, "median_lifetime_ps": 3.1, "percent_of_heat_capacity_that_carries_half_the_heat": 0.56}, "heat_carriers_along_the_worst_direction": {"median_speed_km_per_s": 1.7, "median_lifetime_ps": 4.5, "percent_of_heat_capacity_that_carries_half_the_heat": 0.37}, "frequency_below_which_heat_is_carried_cm-1": {"50%": 48, "90%": 159}, "percent_of_heat_by_frequency_cm-1": {"0 to 50": 52, "50 to 100": 30, "100 to 150": 8, "150 to 200": 2, "200 to 250": 2, "250 to 300": 4, "over 300": 1}, "percent_of_heat_by_branch": {"1": 19, "2": 24, "3": 32, "4": 3, "5": 2, "6": 2, "7 to 33": 18}, "modes_that_carry_the_most_heat": [{"branch": 3, "at": "q = (1/9, 0, 0)", "equivalent_wavevectors": 2, "frequency_cm-1": 30, "speed_km_per_s": 5.2, "lifetime_ps": 21, "percent_of_heat": 4.4}, {"branch": 3, "at": "q = (0, 1/5, 0)", "equivalent_wavevectors": 2, "frequency_cm-1": 32, "speed_km_per_s": 5.2, "lifetime_ps": 16, "percent_of_heat": 3.5}, {"branch": 3, "at": "q = (1/9, 1/5, −1/9)", "equivalent_wavevectors": 4, "frequency_cm-1": 44, "speed_km_per_s": 4.9, "lifetime_ps": 7.3, "percent_of_heat": 2.2}, {"branch": 3, "at": "q = (0, 0, 1/9)", "equivalent_wavevectors": 2, "frequency_cm-1": 21, "speed_km_per_s": 4.2, "lifetime_ps": 18, "percent_of_heat": 1.9}, {"branch": 3, "at": "q = (1/9, 1/5, 0)", "equivalent_wavevectors": 4, "frequency_cm-1": 44, "speed_km_per_s": 5.0, "lifetime_ps": 5.7, "percent_of_heat": 1.9}, {"branch": 3, "at": "q = (0, 1/5, 1/9)", "equivalent_wavevectors": 4, "frequency_cm-1": 36, "speed_km_per_s": 4.7, "lifetime_ps": 6.0, "percent_of_heat": 1.7}, {"branch": 2, "at": "q = (1/9, 0, −1/9)", "equivalent_wavevectors": 2, "frequency_cm-1": 17, "speed_km_per_s": 2.7, "lifetime_ps": 31, "percent_of_heat": 1.7}, {"branch": 2, "at": "q = (0, 1/5, 1/9)", "equivalent_wavevectors": 4, "frequency_cm-1": 22, "speed_km_per_s": 2.7, "lifetime_ps": 14, "percent_of_heat": 1.4}], "heat_capacity_weighted_anharmonic_linewidth_percent_of_frequency": 5.8, "cubic_forces_at_classical_thermal_displacements_percent_of_harmonic": 27, "four_phonon_percent_of_heat_carrying_phonons_scattering": 10, "tunnelling_percent_of_conductivity": 22}, "ground_state": {"method": "r²SCAN+rVV10", "program": "dft", "energy_above_hull_meV_per_atom": 0, "magnetic_order": "none"}, "notes_on_the_results": {"notes": ["The direction of the lowest principal value lies along the normal to a and b.", "The conductivity would be 9% higher without four-phonon scattering, and unchanged in the relaxation-time approximation.", "Our own correction for the longest sound waves, which phono3py's mesh samples poorly, gives 10% of the conductivity.", "The grains' walls are taken to scatter every phonon. The conductivity in grains includes 0.27 W/(m K) of tunnelling, which was calculated again with the walls' scattering added to the modes' widths. The values by axis within one grain include tunnelling.", "Tunnelling isn't calculated again for the mean values without four-phonon scattering and with one isotope of each element, but is held at 0.27 W/(m K).", "By the fitted force constants, the lowest optical mode at Γ is 86 cm⁻¹, moving the atoms mostly along c, with 90% of its kinetic energy on Sn; and the lowest mode of the waves that double the cell, at q = (0, 0, 1/2), is 36 cm⁻¹, moving the atoms mostly along b, with 59% of its kinetic energy on Sn and 36% on S (24% on S2 and 11% on S1). Under 40 cm⁻¹ the fit can be off by tens of cm⁻¹, and can hide a weak instability. A mode can be low because its atoms are heavy, so these shares needn't show which atom is held most loosely.", "At 600 K its phonons are strongly damped. Heat then also shifts their frequencies, which is left out, and can change the value by a third or more.", "A separate calculation of its harmonic spectrum, by frozen waves, found no imaginary mode at its own wavevectors."]}, "run_times": {"this_property": ["Drawing of randomly displaced supercells: 2 s on 4 vCPUs (Intel Xeon).", "r²SCAN+rVV10 single point, 132 runs: from 5 s (44 atoms, 2×2×2 k-mesh) to 26 s (55 atoms, 2×2×2 k-mesh) on 16 vCPUs, summing to 21 min.", "r²SCAN DFPT permittivity and Born charges with their ground state (11 atoms, 63 k-points, further k-points of its own for the field's response): 35 s on 16 vCPUs (AMD EPYC).", "phono3py and FourPhonon, phonon Boltzmann transport with three-phonon scattering and randomly sampled four-phonon processes, after a fit of force constants to given forces (11 atoms, 810 three-phonon q-points): 6.8 min on 16 vCPUs (AMD EPYC).", "Together these used 7.6 vCPU-hours."]}}